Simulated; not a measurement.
{"material": "Ag₃Sn on GaN(000-1)", "family": "contacts to nitride semiconductors", "design": {"semiconductor": "GaN", "face": "(000-1)", "contact": "Ag3Sn"}, "name": "Ag₃Sn on GaN(000-1)", "semiconductor": "GaN", "semiconductor_face": "(000-1)", "contact": "Ag3Sn", "contact_structure": "relaxed from COD 9011118", "contact_space_group": "Pmmn", "spin": "none, so any magnetic order is left out", "terminating_element": null, "segregated_element": null, "method": "Periodic cells of alternating semiconductor and contact, each with two interfaces and its own orientation of the contact, which takes the strain. The learned potential PET-MAD chose each cell's endings and arrangement. Our DFT code then relaxed all but the semiconductor's middle in r²SCAN (PAW, 480 eV). A barrier joins r²SCAN's Fermi level to the bulk's HSE06 band edges through the electrostatic potential in that middle, with spin–orbit coupling in the valence edge. It is the named face's, and the interface energy is the mean of that face's and the opposite one's. The interface energy is against the bulk semiconductor and the strained contact, whose strain energy is the learned potential's, at the chemical potentials given, which are in the middle of any range that is left free, and against the pure element for any added atoms. That with no reservoir has each cell at the potentials that favour it least, of those that the two crystals allow. A relaxation has settled once its forces are under 0.12 eV/Å and the next step promises under 0.03 eV, or once they are under 0.35 eV/Å and two steps have gained under 0.03 eV.", "check_against_measurements": {"summary": "This method failed its comparison with measurements on such contacts. Against published electron barriers of 13 contacts on GaN and AlN, it was 1.16 eV off (root mean square), though studies of n-type and p-type layers differ by more than that among themselves. Within one study, the difference between two contacts was 1.00 eV off, which is worse than the 0.42 eV of predicting none. AlGaN₂, BN, most compounds and interface energies are unchecked. That comparison came before the search was made to favour stoichiometric faces, and a rerun of most of its cases was still worse than predicting none. The calculated gaps of GaN and AlN are 3.15 and 5.61 eV, against a measured 3.43 (Liu et al., MRS Proceedings) and 6.02 (Physical Review B 82, 075208, 2010). So these values are this method's, and aren't known to be a real contact's.", "properties": {}}, "notes": ["on this polar face the barrier is rough, as the potential's slope in the semiconductor's middle is followed in a straight line to the face", "every interface is clean and at 0 K; the search lets the outer 3 to 4 Å of each crystal mix, which for a reactive metal can take up most or all of the contact, as that may be only 11 Å thick", "the search is short and can miss the lowest arrangement, and the barriers have no image lowering or band bending", "the k-mesh is shifted to leave out the zone's centre, so states at a band's very edge aren't sampled; a negative barrier means that the Fermi level lies in the band, and its size is rough", "VASP supplied the band edges' small steps from the k-mesh to the true extrema, and the spin–orbit shift", "in choosing the cells, any more or less N than a stoichiometric face has was priced at whichever end of the semiconductor's range of chemical potentials favours it least", "the search could add or remove outer atoms, so the element that meets the contact needn't be the one that usually ends this face"], "electron_barrier_eV": 1.74, "hole_barrier_eV": 1.41, "hse06_band_gap_eV": 3.15, "interface_energy_J_per_m2": 1.35, "interface_energy_with_no_reservoir_J_per_m2": 1.37, "values_are": "means over the cells", "cells_without_a_result": 0, "barrier_standard_error_eV": 0.19, "barrier_standard_error_is": "from the 0.27 eV by which such a contact's cells usually scatter", "chemical_potentials_against_the_elements_eV": {"Ga": -0.65, "N": -0.65, "Ag": -0.01, "Sn": -0.03}, "cells": [{"contact_face": "(100)", "contact_strains_percent": [6.0, 5.8], "area_angstrom2": 35.2, "formula": "Ag19Ga36N36Sn9", "electron_barrier_eV": 1.62, "hole_barrier_eV": 1.53, "interface_energy_J_per_m2": 1.25, "rough_electron_barrier_at_the_opposite_face_eV": 1.04, "k_mesh": [6, 4, 1], "largest_force_eV_per_angstrom": 0.082, "relaxation_settled": true, "thickest_mixed_layer_angstrom": 0.0, "contact_atoms": 28, "contact_atoms_over_3.6_angstrom_from_the_semiconductors": 20, "structure_from_the_learned_potential": {"lattice_angstrom": [[4.783, 2.761, 0.0], [-3.188, 5.523, 0.0], [0.007, -1.91, 39.858]], "species": ["Sn", "Ag", "Ag", "Ag", "Ag", "Ag", "Sn", "Sn", "Ga", "Ga", "Ga", "Ga", "N", "N", "N", "N", "Ga", "Ga", "Ga", "Ga", "N", "N", "N", "N", "Ga", "Ga", "Ga", "Ga", "N", "N", "N", "N", "Ga", "Ga", "Ga", "Ga", "N", "N", "N", "N", "Ga", "Ga", "Ga", "Ga", "N", "N", "N", "N", "Ga", "Ga", "Ga", "Ga", "N", "N", "N", "N", "Ga", "Ga", "Ga", "Ga", "N", "N", "N", "N", "Ga", "Ga", "Ga", "Ga", "N", "N", "N", "N", "Ga", "Ga", "Ga", "Ga", "N", "N", "N", "N", "Sn", "Sn", "Ag", "Ag", "Ag", "Ag", "Ag", "Sn", "Ag", "Ag", "Ag", "Sn", "Ag", "Ag", "Ag", "Sn", "Ag", "Ag", "Ag", "Sn"], "cartesian_positions_angstrom": [[-1.595, 4.658, -15.738], [0.091, 7.308, -15.679], [1.578, 4.431, -15.608], [-0.109, 1.823, -15.586], [0.016, 5.469, -13.382], [1.6, 8.215, -13.363], [3.005, 5.486, -13.332], [1.693, 2.44, -13.326], [0.004, 5.524, -10.777], [-3.181, 5.519, -10.772], [1.597, 2.749, -10.641], [3.185, 5.524, -10.615], [0.004, 3.688, -10.058], [1.584, 6.448, -10.056], [-1.59, 6.422, -10.052], [3.198, 3.672, -10.051], [1.585, 6.445, -8.091], [-1.594, 6.429, -8.092], [0.004, 3.688, -8.082], [3.196, 3.674, -8.079], [1.595, 2.754, -7.473], [3.187, 5.522, -7.476], [-0.0, 5.52, -7.461], [-3.187, 5.518, -7.46], [-1.594, 2.761, -5.506], [0.001, 5.522, -5.5], [0.002, -0.001, -5.499], [1.595, 2.759, -5.505], [1.595, 6.441, -4.876], [-1.594, 6.442, -4.876], [3.188, 3.681, -4.879], [0.0, 3.679, -4.879], [1.594, 6.443, -2.917], [-1.594, 6.443, -2.917], [3.188, 3.682, -2.917], [0.0, 3.682, -2.917], [-1.594, 2.761, -2.277], [0.0, 5.522, -2.277], [0.0, 0.0, -2.277], [1.594, 2.761, -2.277], [-1.594, 2.761, -0.32], [0.0, 5.522, -0.32], [0.0, 0.0, -0.32], [1.594, 2.761, -0.32], [1.594, 6.443, 0.32], [-1.594, 6.443, 0.32], [3.188, 3.682, 0.32], [0.0, 3.682, 0.32], [1.594, 6.443, 2.277], [-1.594, 6.443, 2.277], [3.188, 3.682, 2.277], [0.0, 3.682, 2.277], [-1.594, 2.761, 2.917], [0.0, 5.522, 2.917], [0.0, 0.0, 2.917], [1.594, 2.761, 2.917], [-1.592, 2.765, 4.873], [0.0, 5.525, 4.871], [0.0, 0.002, 4.871], [1.596, 2.765, 4.873], [1.593, 6.445, 5.506], [-1.595, 6.445, 5.505], [3.19, 3.684, 5.509], [0.001, 3.686, 5.51], [1.596, 6.447, 7.46], [1.597, 0.926, 7.458], [3.187, 3.684, 7.467], [-0.002, 3.686, 7.469], [1.592, 2.759, 8.091], [3.182, 5.527, 8.09], [-3.181, 5.525, 8.097], [0.0, 5.534, 8.101], [4.763, 2.782, 10.049], [-0.002, 5.503, 10.057], [1.594, 2.796, 10.055], [-1.566, 2.749, 10.052], [3.189, 3.682, 10.651], [-0.005, 3.686, 10.652], [1.598, 6.449, 10.676], [1.596, 0.929, 10.691], [1.651, 6.447, 12.819], [1.551, 1.014, 12.842], [3.12, 3.73, 12.873], [-0.012, 3.622, 12.876], [-0.141, 1.821, 15.119], [-1.456, 4.57, 15.132], [0.138, 7.41, 15.134], [1.575, 4.366, 15.194], [3.275, 3.583, 17.456], [1.675, 6.347, 17.305], [-0.064, 3.515, 17.509], [-1.607, 6.393, 17.342], [-0.01, 1.67, 19.735], [0.04, 7.248, 19.62], [-1.654, 4.497, 19.662], [1.65, 4.555, 19.657], [3.133, 3.538, 21.972], [1.542, 6.413, 21.92], [0.077, 3.58, 21.895], [-1.593, 6.286, 21.959]]}, "structure_relaxed_in_r2scan": {"lattice_angstrom": [[4.783, 2.761, 0.0], [-3.188, 5.523, 0.0], [0.043, -1.984, 39.943]], "species": ["Sn", "Ag", "Ag", "Ag", "Ag", "Ag", "Sn", "Sn", "Ga", "Ga", "Ga", "Ga", "N", "N", "N", "N", "Ga", "Ga", "Ga", "Ga", "N", "N", "N", "N", "Ga", "Ga", "Ga", "Ga", "N", "N", "N", "N", "Ga", "Ga", "Ga", "Ga", "N", "N", "N", "N", "Ga", "Ga", "Ga", "Ga", "N", "N", "N", "N", "Ga", "Ga", "Ga", "Ga", "N", "N", "N", "N", "Ga", "Ga", "Ga", "Ga", "N", "N", "N", "N", "Ga", "Ga", "Ga", "Ga", "N", "N", "N", "N", "Ga", "Ga", "Ga", "Ga", "N", "N", "N", "N", "Sn", "Sn", "Ag", "Ag", "Ag", "Ag", "Ag", "Sn", "Ag", "Ag", "Ag", "Sn", "Ag", "Ag", "Ag", "Sn", "Ag", "Ag", "Ag", "Sn"], "cartesian_positions_angstrom": [[-1.68, 4.654, -15.863], [-0.008, 7.37, -15.69], [1.576, 4.418, -15.623], [-0.198, 1.887, -15.581], [-0.074, 5.443, -13.394], [1.599, 8.216, -13.381], [2.894, 5.606, -13.33], [1.635, 2.39, -13.342], [0.009, 5.526, -10.76], [-3.172, 5.509, -10.761], [1.604, 2.748, -10.69], [3.193, 5.51, -10.656], [0.01, 3.683, -10.067], [1.596, 6.439, -10.049], [-1.584, 6.426, -10.051], [3.205, 3.667, -10.053], [1.598, 6.443, -8.095], [-1.585, 6.433, -8.1], [0.012, 3.684, -8.098], [3.204, 3.674, -8.093], [1.603, 2.756, -7.468], [3.199, 5.52, -7.469], [0.009, 5.519, -7.46], [-3.178, 5.518, -7.457], [-1.59, 2.759, -5.509], [0.004, 5.52, -5.505], [0.005, -0.003, -5.503], [1.598, 2.758, -5.509], [1.599, 6.44, -4.873], [-1.59, 6.441, -4.872], [3.192, 3.68, -4.875], [0.004, 3.679, -4.874], [1.594, 6.443, -2.917], [-1.594, 6.443, -2.917], [3.188, 3.682, -2.917], [0.0, 3.682, -2.917], [-1.594, 2.761, -2.277], [0.0, 5.522, -2.277], [0.0, 0.0, -2.277], [1.594, 2.761, -2.277], [-1.594, 2.761, -0.32], [0.0, 5.522, -0.32], [0.0, 0.0, -0.32], [1.594, 2.761, -0.32], [1.594, 6.443, 0.32], [-1.594, 6.443, 0.32], [3.188, 3.682, 0.32], [0.0, 3.682, 0.32], [1.594, 6.443, 2.277], [-1.594, 6.443, 2.277], [3.188, 3.682, 2.277], [0.0, 3.682, 2.277], [-1.594, 2.761, 2.917], [0.0, 5.522, 2.917], [0.0, 0.0, 2.917], [1.594, 2.761, 2.917], [-1.595, 2.766, 4.872], [-0.001, 5.527, 4.869], [-0.001, 0.004, 4.87], [1.593, 2.766, 4.871], [1.592, 6.448, 5.503], [-1.595, 6.447, 5.502], [3.189, 3.686, 5.504], [-0.0, 3.688, 5.505], [1.596, 6.454, 7.458], [1.596, 0.933, 7.454], [3.189, 3.69, 7.46], [-0.0, 3.693, 7.461], [1.594, 2.768, 8.086], [3.185, 5.533, 8.079], [-3.182, 5.532, 8.094], [-0.002, 5.54, 8.097], [4.755, 2.789, 10.048], [-0.011, 5.508, 10.053], [1.592, 2.81, 10.051], [-1.567, 2.754, 10.042], [3.186, 3.694, 10.648], [-0.008, 3.692, 10.647], [1.596, 6.454, 10.663], [1.59, 0.942, 10.698], [1.656, 6.389, 12.795], [1.503, 1.068, 12.835], [3.092, 3.763, 12.88], [0.017, 3.658, 12.881], [-0.052, 1.801, 15.166], [-1.499, 4.596, 15.168], [0.134, 7.358, 15.151], [1.597, 4.407, 15.231], [3.272, 3.566, 17.463], [1.663, 6.335, 17.36], [-0.042, 3.502, 17.556], [-1.621, 6.352, 17.408], [0.014, 1.636, 19.762], [0.011, 7.208, 19.654], [-1.665, 4.484, 19.717], [1.713, 4.566, 19.661], [3.127, 3.49, 21.973], [1.471, 6.39, 21.976], [0.125, 3.617, 21.926], [-1.668, 6.244, 22.004]]}}, {"contact_face": "(010)", "contact_strains_percent": [6.0, -0.2], "area_angstrom2": 52.8, "formula": "Ag32Ga54N54Sn14", "electron_barrier_eV": 1.86, "hole_barrier_eV": 1.29, "interface_energy_J_per_m2": 1.45, "rough_electron_barrier_at_the_opposite_face_eV": 0.66, "k_mesh": [6, 4, 1], "largest_force_eV_per_angstrom": 0.077, "relaxation_settled": true, "thickest_mixed_layer_angstrom": 0.0, "contact_atoms": 46, "contact_atoms_over_3.6_angstrom_from_the_semiconductors": 35, "structure_from_the_learned_potential": {"lattice_angstrom": [[4.783, 2.761, 0.0], [-4.783, 8.284, 0.0], [-0.078, -4.025, 41.389]], "species": ["Sn", "Sn", "Ag", "Ag", "Ag", "Ag", "Ag", "Ag", "Sn", "Sn", "Sn", "Ag", "Ga", "Ga", "Ga", "Ga", "Ga", "Ga", "N", "N", "N", "N", "N", "N", "Ga", "Ga", "Ga", "Ga", "Ga", "Ga", "N", "N", "N", "N", "N", "N", "Ga", "Ga", "Ga", "Ga", "Ga", "Ga", "N", "N", "N", "N", "N", "N", "Ga", "Ga", "Ga", "Ga", "Ga", "Ga", "N", "N", "N", "N", "N", "N", "Ga", "Ga", "Ga", "Ga", "Ga", "Ga", "N", "N", "N", "N", "N", "N", "Ga", "Ga", "Ga", "Ga", "Ga", "Ga", "N", "N", "N", "N", "N", "N", "Ga", "Ga", "Ga", "Ga", "Ga", "Ga", "N", "N", "N", "N", "N", "N", "Ga", "Ga", "Ga", "Ga", "Ga", "Ga", "N", "N", "N", "N", "N", "N", "Ga", "Ga", "Ga", "Ga", "Ga", "Ga", "N", "N", "N", "N", "N", "N", "Ag", "Ag", "Sn", "Sn", "Sn", "Ag", "Ag", "Ag", "Ag", "Ag", "Sn", "Sn", "Ag", "Ag", "Ag", "Ag", "Ag", "Ag", "Ag", "Ag", "Sn", "Sn", "Ag", "Ag", "Ag", "Ag", "Sn", "Sn", "Ag", "Ag", "Ag", "Ag", "Ag", "Ag"], "cartesian_positions_angstrom": [[-2.167, 7.921, -16.359], [0.406, 3.91, -16.145], [-2.43, 4.887, -16.08], [-0.145, 0.957, -16.08], [0.234, 9.331, -14.983], [0.07, 6.306, -14.546], [2.315, 2.423, -14.54], [2.545, 5.145, -13.46], [-1.713, 8.211, -13.295], [-2.468, 5.224, -13.268], [0.108, 0.757, -13.271], [0.185, 3.779, -12.978], [3.174, 5.509, -10.752], [0.01, 0.016, -10.7], [-3.165, 5.515, -10.7], [-1.569, 8.292, -10.651], [0.0, 5.478, -10.712], [1.561, 2.777, -10.715], [1.581, 6.415, -10.086], [0.036, 9.22, -10.07], [-0.035, 3.656, -10.019], [3.163, 3.676, -10.084], [-1.56, 6.436, -10.052], [1.61, 0.946, -10.053], [1.59, 6.431, -8.096], [0.013, 9.208, -8.087], [3.179, 3.679, -8.096], [-1.583, 6.437, -8.079], [-3.185, 9.212, -8.08], [-0.01, 3.672, -8.056], [1.593, 2.761, -7.464], [1.6, 8.274, -7.479], [0.002, 5.516, -7.462], [-1.587, 8.284, -7.478], [4.781, 2.765, -7.481], [3.177, 5.512, -7.468], [1.596, 8.282, -5.505], [-1.592, 8.284, -5.504], [3.185, 5.518, -5.498], [0.003, 5.522, -5.495], [0.001, 0.001, -5.506], [1.596, 2.761, -5.496], [0.001, 9.204, -4.885], [-3.188, 9.202, -4.882], [1.595, 6.444, -4.878], [-1.594, 6.442, -4.883], [3.19, 3.678, -4.878], [-0.003, 3.678, -4.88], [0.0, 9.204, -2.917], [-3.188, 9.204, -2.917], [1.594, 6.443, -2.917], [-1.594, 6.443, -2.917], [3.188, 3.682, -2.917], [0.0, 3.682, -2.917], [1.594, 8.284, -2.277], [-1.594, 8.284, -2.277], [3.188, 5.522, -2.277], [0.0, 5.522, -2.277], [0.0, 0.0, -2.277], [1.594, 2.761, -2.277], [1.594, 8.284, -0.32], [-1.594, 8.284, -0.32], [3.188, 5.522, -0.32], [0.0, 5.522, -0.32], [0.0, 0.0, -0.32], [1.594, 2.761, -0.32], [0.0, 9.204, 0.32], [-3.188, 9.204, 0.32], [1.594, 6.443, 0.32], [-1.594, 6.443, 0.32], [3.188, 3.682, 0.32], [0.0, 3.682, 0.32], [0.0, 9.204, 2.277], [-3.188, 9.204, 2.277], [1.594, 6.443, 2.277], [-1.594, 6.443, 2.277], [3.188, 3.682, 2.277], [0.0, 3.682, 2.277], [1.594, 8.284, 2.917], [-1.594, 8.284, 2.917], [3.188, 5.522, 2.917], [0.0, 5.522, 2.917], [0.0, 0.0, 2.917], [1.594, 2.761, 2.917], [1.595, 8.288, 4.873], [-1.595, 8.287, 4.872], [3.192, 5.525, 4.874], [0.0, 5.524, 4.875], [0.0, 0.003, 4.872], [1.594, 2.764, 4.874], [-0.002, 9.208, 5.508], [-3.19, 9.205, 5.51], [1.596, 6.447, 5.496], [-1.595, 6.448, 5.507], [3.189, 3.681, 5.507], [0.002, 3.682, 5.511], [1.597, 6.443, 7.449], [-0.005, 9.211, 7.463], [1.592, 0.927, 7.468], [3.184, 3.682, 7.465], [-1.59, 6.453, 7.467], [0.003, 3.682, 7.477], [0.006, 5.533, 8.077], [3.181, 5.521, 8.084], [1.589, 8.286, 8.078], [1.599, 2.755, 8.105], [-1.599, 8.298, 8.107], [-4.782, 8.287, 8.107], [-3.162, 5.533, 10.023], [-0.006, 5.523, 10.044], [3.206, 5.5, 10.05], [4.741, 2.78, 10.063], [-1.601, 8.274, 10.071], [1.603, 2.794, 10.084], [-0.005, 3.689, 10.595], [-1.59, 6.448, 10.626], [1.602, 6.453, 10.666], [0.005, 9.206, 10.677], [3.182, 3.688, 10.721], [1.58, 0.926, 10.712], [-0.025, 3.718, 12.786], [-1.452, 6.325, 12.831], [1.774, 6.512, 12.809], [0.178, 9.109, 12.828], [1.302, 0.842, 12.844], [3.077, 3.811, 13.029], [-1.68, 9.74, 14.866], [0.272, 5.414, 14.97], [0.18, 2.371, 15.123], [-2.228, 6.843, 15.361], [2.487, 3.933, 16.182], [0.214, 8.039, 16.406], [-1.892, 4.083, 16.334], [-4.394, 8.21, 16.585], [0.426, 5.43, 17.837], [-2.042, 9.548, 17.751], [-2.256, 6.647, 18.13], [0.109, 2.517, 17.966], [0.043, 8.009, 19.316], [2.45, 3.808, 19.228], [-1.959, 4.043, 19.322], [-4.353, 8.222, 19.458], [-2.229, 6.662, 20.962], [0.166, 2.532, 20.863], [0.46, 5.451, 20.724], [-1.951, 9.599, 20.758], [0.084, 8.04, 22.347], [2.499, 3.845, 22.325], [-1.927, 4.064, 22.172], [-4.263, 8.27, 22.321], [0.266, 5.36, 23.567], [-2.065, 9.534, 23.779], [-2.374, 6.587, 23.877], [0.025, 2.459, 23.834]]}, "structure_relaxed_in_r2scan": {"lattice_angstrom": [[4.783, 2.761, 0.0], [-4.783, 8.284, 0.0], [0.02, -3.984, 41.564]], "species": ["Sn", "Sn", "Ag", "Ag", "Ag", "Ag", "Ag", "Ag", "Sn", "Sn", "Sn", "Ag", "Ga", "Ga", "Ga", "Ga", "Ga", "Ga", "N", "N", "N", "N", "N", "N", "Ga", "Ga", "Ga", "Ga", "Ga", "Ga", "N", "N", "N", "N", "N", "N", "Ga", "Ga", "Ga", "Ga", "Ga", "Ga", "N", "N", "N", "N", "N", "N", "Ga", "Ga", "Ga", "Ga", "Ga", "Ga", "N", "N", "N", "N", "N", "N", "Ga", "Ga", "Ga", "Ga", "Ga", "Ga", "N", "N", "N", "N", "N", "N", "Ga", "Ga", "Ga", "Ga", "Ga", "Ga", "N", "N", "N", "N", "N", "N", "Ga", "Ga", "Ga", "Ga", "Ga", "Ga", "N", "N", "N", "N", "N", "N", "Ga", "Ga", "Ga", "Ga", "Ga", "Ga", "N", "N", "N", "N", "N", "N", "Ga", "Ga", "Ga", "Ga", "Ga", "Ga", "N", "N", "N", "N", "N", "N", "Ag", "Ag", "Sn", "Sn", "Sn", "Ag", "Ag", "Ag", "Ag", "Ag", "Sn", "Sn", "Ag", "Ag", "Ag", "Ag", "Ag", "Ag", "Ag", "Ag", "Sn", "Sn", "Ag", "Ag", "Ag", "Ag", "Sn", "Sn", "Ag", "Ag", "Ag", "Ag", "Ag", "Ag"], "cartesian_positions_angstrom": [[-2.234, 7.873, -16.444], [0.443, 3.942, -16.232], [-2.458, 4.825, -16.101], [-0.213, 0.977, -16.107], [0.182, 9.309, -15.064], [0.081, 6.265, -14.592], [2.287, 2.447, -14.604], [2.445, 5.102, -13.3], [-1.734, 8.204, -13.328], [-2.47, 5.253, -13.295], [0.104, 0.79, -13.293], [0.095, 3.74, -12.938], [3.171, 5.508, -10.733], [0.018, 0.022, -10.745], [-3.156, 5.525, -10.742], [-1.562, 8.3, -10.691], [0.017, 5.477, -10.704], [1.56, 2.79, -10.699], [1.587, 6.436, -10.068], [0.042, 9.227, -10.088], [-0.037, 3.659, -9.996], [3.177, 3.673, -10.07], [-1.555, 6.445, -10.063], [1.616, 0.946, -10.062], [1.594, 6.441, -8.099], [0.018, 9.214, -8.114], [3.187, 3.68, -8.1], [-1.579, 6.443, -8.1], [-3.18, 9.214, -8.099], [-0.008, 3.676, -8.048], [1.599, 2.762, -7.455], [1.604, 8.286, -7.477], [0.005, 5.525, -7.454], [-1.58, 8.29, -7.481], [4.789, 2.766, -7.477], [3.178, 5.515, -7.454], [1.597, 8.286, -5.511], [-1.589, 8.286, -5.514], [3.184, 5.519, -5.496], [0.002, 5.526, -5.497], [0.003, -0.0, -5.511], [1.598, 2.759, -5.498], [0.003, 9.205, -4.881], [-3.185, 9.202, -4.879], [1.595, 6.447, -4.875], [-1.594, 6.446, -4.879], [3.193, 3.679, -4.875], [0.001, 3.682, -4.877], [0.0, 9.204, -2.917], [-3.188, 9.204, -2.917], [1.594, 6.443, -2.917], [-1.594, 6.443, -2.917], [3.188, 3.682, -2.917], [0.0, 3.682, -2.917], [1.594, 8.284, -2.277], [-1.594, 8.284, -2.277], [3.188, 5.522, -2.277], [0.0, 5.522, -2.277], [0.0, 0.0, -2.277], [1.594, 2.761, -2.277], [1.594, 8.284, -0.32], [-1.594, 8.284, -0.32], [3.188, 5.522, -0.32], [0.0, 5.522, -0.32], [0.0, 0.0, -0.32], [1.594, 2.761, -0.32], [0.0, 9.204, 0.32], [-3.188, 9.204, 0.32], [1.594, 6.443, 0.32], [-1.594, 6.443, 0.32], [3.188, 3.682, 0.32], [0.0, 3.682, 0.32], [0.0, 9.204, 2.277], [-3.188, 9.204, 2.277], [1.594, 6.443, 2.277], [-1.594, 6.443, 2.277], [3.188, 3.682, 2.277], [0.0, 3.682, 2.277], [1.594, 8.284, 2.917], [-1.594, 8.284, 2.917], [3.188, 5.522, 2.917], [0.0, 5.522, 2.917], [0.0, 0.0, 2.917], [1.594, 2.761, 2.917], [1.596, 8.289, 4.872], [-1.594, 8.287, 4.87], [3.193, 5.525, 4.872], [0.0, 5.525, 4.873], [0.002, 0.002, 4.872], [1.595, 2.764, 4.873], [-0.001, 9.207, 5.506], [-3.187, 9.205, 5.505], [1.598, 6.448, 5.49], [-1.593, 6.451, 5.505], [3.192, 3.683, 5.5], [0.003, 3.685, 5.502], [1.6, 6.445, 7.443], [-0.002, 9.211, 7.461], [1.598, 0.928, 7.462], [3.189, 3.685, 7.456], [-1.587, 6.459, 7.463], [0.005, 3.687, 7.463], [0.008, 5.536, 8.07], [3.187, 5.525, 8.071], [1.595, 8.288, 8.073], [1.6, 2.76, 8.085], [-1.594, 8.301, 8.117], [-4.777, 8.288, 8.097], [-3.157, 5.527, 10.015], [-0.007, 5.522, 10.035], [3.213, 5.505, 10.037], [4.742, 2.781, 10.05], [-1.6, 8.277, 10.087], [1.599, 2.806, 10.056], [-0.002, 3.694, 10.597], [-1.589, 6.45, 10.637], [1.607, 6.449, 10.658], [0.017, 9.209, 10.688], [3.18, 3.689, 10.682], [1.576, 0.941, 10.711], [-0.034, 3.713, 12.799], [-1.383, 6.299, 12.839], [1.748, 6.442, 12.801], [0.336, 9.153, 12.808], [1.236, 0.972, 12.82], [3.074, 3.811, 12.983], [-1.614, 9.692, 14.779], [0.19, 5.37, 15.032], [0.044, 2.324, 15.144], [-2.363, 6.772, 15.354], [2.374, 3.826, 16.177], [0.097, 7.975, 16.363], [-2.018, 4.016, 16.414], [-4.482, 8.167, 16.671], [0.44, 5.426, 17.893], [-2.081, 9.535, 17.738], [-2.235, 6.66, 18.154], [0.096, 2.515, 17.986], [0.082, 8.04, 19.31], [2.481, 3.817, 19.254], [-1.924, 4.072, 19.372], [-4.315, 8.237, 19.505], [-2.209, 6.652, 21.012], [0.171, 2.554, 20.91], [0.498, 5.48, 20.79], [-1.919, 9.605, 20.793], [0.051, 8.043, 22.438], [2.48, 3.808, 22.426], [-1.926, 4.053, 22.243], [-4.254, 8.275, 22.371], [0.295, 5.376, 23.654], [-2.013, 9.553, 23.844], [-2.35, 6.59, 23.973], [0.056, 2.47, 23.94]]}}], "run_times": ["structure search with the learned potential PET-MAD, 2 runs (100 to 154 atoms): 416 to 690 s each on 16 vCPUs (AMD EPYC).", "r²SCAN relaxation in our DFT code, 2 runs (100 to 154 atoms): 90 to 195 s each on 16 vCPUs (AMD EPYC).", "r²SCAN single point in our DFT code (100 atoms): 326 s on 16 vCPUs (AMD EPYC).", "r²SCAN single point in our DFT code (154 atoms): 285 s on 16 vCPUs (AMD EPYC)."]}